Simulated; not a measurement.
{"formula": "ZrIrSn", "space_group": "P-62c", "property": "relaxed structure and ground state", "method": {"name": "r²SCAN", "program": "ABINIT 10.8.3", "in_general": "The crystal is relaxed with density functional theory in ABINIT, a plane-wave PAW code, using r²SCAN, a meta-GGA functional, with spin. DFT starts from a learned potential's guess (PET-MAD or PET-OMat) where that lies near the starting structure, and from the starting structure too where the guess goes far. A few collinear magnetic orders are tried wherever a moment survives, and the relaxation keeps the starting symmetry unless such an order lowers it. All this is at 0 K, for perfectly ordered crystals, without zero-point energy, spin–orbit coupling, a Hubbard U or long-range dispersion forces. ABINIT's PAW files are the JTH set, which was made with PBE.", "caveats": ["Grey tin, the reference for Sn, really lies about 0.02 eV per atom below white tin, the metal (Mehl et al., arXiv:2010.07168), and r²SCAN makes that 0.13. So a metal's formation energy can be about 0.1 eV too high for each Sn atom, as our fit to measured intermetallics also finds, with a wide scatter. That changes its energy above competing phases only as far as elemental Sn is one of those competing phases."]}, "notes": ["Grey tin, the reference for Sn, really lies about 0.02 eV per atom below white tin, the metal (Mehl et al., arXiv:2010.07168), and r²SCAN makes that 0.13. So a metal's formation energy can be about 0.1 eV too high for each Sn atom, as our fit to measured intermetallics also finds, with a wide scatter. That changes its energy above competing phases only as far as elemental Sn is one of those competing phases."], "structure": {"cell": {"a": 7.345, "c": 7.401}, "sites": [["Zr", "6h", 0.0184, 0.4043, 0.25], ["Ir", "2b", 0, 0, 0.25], ["Ir", "4f", "1/3", "2/3", 0.5391], ["Sn", "6g", 0.7296, 0, 0]], "relaxed_in": "r²SCAN", "starting_structure": "a calculated one from the Materials Project", "before_relaxation": {"space_group": "P-62c", "cell": {"a": 7.352, "c": 7.406}, "sites": [["Zr", "6h", 0.0189, 0.4045, 0.25], ["Ir", "2b", 0, 0, 0.25], ["Ir", "4f", "1/3", "2/3", 0.5385], ["Sn", "6g", 0.7296, 0, 0]]}}, "values": {"volume_Å3_per_atom": 19.21, "density_g_per_cm3": 11.59, "formation_energy_eV_per_atom": -0.84, "band_gap_eV": 0.0, "magnetic_order": "none"}, "notes_on_the_results": {"notes": ["Relaxed ZrIrSn: space group P-62c, 18 atoms in the primitive cell, 19.21 Å³ per atom, 11.59 g/cm³", "Neighbours: Zr has 5 Ir (2 at 2.84, 1 at 2.90 and 2 at 3.03 Å), 6 Sn (2 at 3.08, 2 at 3.10 and 2 at 3.23 Å) and 4 Zr (2 at 3.71 and 2 at 3.72 Å). Ir1 has 6 Sn at 2.71 Å and 3 Zr at 2.90 Å. Ir2 has 3 Sn at 2.72 Å, 6 Zr (3 at 2.84 and 3 at 3.03 Å) and 1 Ir at 3.12 Å. Sn has 4 Ir (2 at 2.71 and 2 at 2.72 Å) and 6 Zr (2 at 3.08, 2 at 3.10 and 2 at 3.23 Å). The shortest Sn–Sn distance is 3.44 Å.", "Formation energy: −0.840 eV per atom, from ω-Zr (space group P6/mmm, lower in r²SCAN than its usual form), fcc Ir (space group Fm-3m) and grey Sn (space group Fd-3m).", "Magnetism: no moments. No lower state came from starting with parallel spins.", "Band gap (r²SCAN): none, so it is a metal. The density of states at the Fermi level, averaged over about 0.1 eV, is 0.44 per eV per atom."]}, "run_times": {"this_calculation": ["The learned potential PET-MAD, first guess at the structure, which DFT may not use (18 atoms): 11 s on 4 vCPUs (AMD EPYC).", "ABINIT, r²SCAN single point, 4 runs (18 atoms): from 9.8 min (5×5×5 k-mesh, light settings) to 19 min (5×5×5 k-mesh, spin-polarised, light settings) on 16 vCPUs (AMD EPYC), summing to 57 min.", "The learned potential PET-OMat, finite-difference Hessian to precondition DFT's relaxation (18 atoms): 14 s on 4 vCPUs (AMD EPYC).", "ABINIT, r²SCAN relaxation (18 atoms, 4×4×4 k-mesh, 2 steps): 11 min on 16 vCPUs (AMD EPYC).", "ABINIT, r²SCAN single point with band energies (18 atoms, 162 k-points, bands at 56 k-points): 24 min on 16 vCPUs (AMD EPYC).", "Together these used 24 vCPU-hours."]}}